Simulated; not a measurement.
{"formula": "Ca2MgAl2Si3O12", "space_group": "P-1", "property": "electric field gradients and quadrupole couplings", "method": {"name": "r²SCAN", "program": "dft", "known_error": "In our tests on 74 crystals, 83 quadrupole couplings of various elements lay typically 10% from the measured ones, and within 25% four times in five, though small ones can be far off."}, "notes": ["The gradients are for atoms at rest. Vzz is the tensor's principal value of largest size. A coupling is the size of eQVzz/h, for the isotope's tabulated quadrupole moment Q (Stone, IAEA, INDC(NDS)-0833, 2021). A site's number counts its element's sites in the structure's order.", "The remaining notes are on the crystal's structure and ground state.", "The gap in r²SCAN is typically 20 to 30% too narrow, by our tests."], "caution": "Some of these results are doubtful; see the notes after them.", "values": {"sites": {"Ca1": {"Vzz_1e21_V_per_m2": 4.14, "asymmetry": 0.56, "isotope": "43Ca", "quadrupole_coupling_size_MHz": 4.08, "highest_NQR_line_MHz": 0.845}, "Ca2": {"Vzz_1e21_V_per_m2": 4.09, "asymmetry": 0.49, "isotope": "43Ca", "quadrupole_coupling_size_MHz": 4.04, "highest_NQR_line_MHz": 0.844}, "Mg": {"Vzz_1e21_V_per_m2": -0.25, "asymmetry": 0.25, "isotope": "25Mg", "quadrupole_coupling_size_MHz": 1.19, "highest_NQR_line_MHz": 0.354}, "Al1": {"Vzz_1e21_V_per_m2": -2.96, "asymmetry": 0.36, "Vzz_axis": "at 22° to its shortest bond (to O)", "isotope": "27Al", "quadrupole_coupling_size_MHz": 10.5, "highest_NQR_line_MHz": 3.07}, "Al2": {"Vzz_1e21_V_per_m2": -2.04, "asymmetry": 0.96, "Vzz_axis": "towards a neighbouring O", "isotope": "27Al", "quadrupole_coupling_size_MHz": 7.24, "highest_NQR_line_MHz": 1.93}, "Si1": {"Vzz_1e21_V_per_m2": -2.98, "asymmetry": 0.5}, "Si2": {"Vzz_1e21_V_per_m2": -3.55, "asymmetry": 0.95}, "Si3": {"Vzz_1e21_V_per_m2": -4.52, "asymmetry": 0.54}, "O1": {"Vzz_1e21_V_per_m2": 4.72, "asymmetry": 0.05, "isotope": "17O", "quadrupole_coupling_size_MHz": 2.92, "highest_NQR_line_MHz": 0.877}, "O2": {"Vzz_1e21_V_per_m2": 6.6, "asymmetry": 0.05, "isotope": "17O", "quadrupole_coupling_size_MHz": 4.08, "highest_NQR_line_MHz": 1.22}, "O3": {"Vzz_1e21_V_per_m2": 7.76, "asymmetry": 0.33, "isotope": "17O", "quadrupole_coupling_size_MHz": 4.81, "highest_NQR_line_MHz": 1.41}, "O4": {"Vzz_1e21_V_per_m2": 5.46, "asymmetry": 0.17, "isotope": "17O", "quadrupole_coupling_size_MHz": 3.38, "highest_NQR_line_MHz": 1.01}, "O5": {"Vzz_1e21_V_per_m2": 5.63, "asymmetry": 0.38, "isotope": "17O", "quadrupole_coupling_size_MHz": 3.48, "highest_NQR_line_MHz": 1.02}, "O6": {"Vzz_1e21_V_per_m2": 7.85, "asymmetry": 0.26, "isotope": "17O", "quadrupole_coupling_size_MHz": 4.86, "highest_NQR_line_MHz": 1.44}, "O7": {"Vzz_1e21_V_per_m2": 5.55, "asymmetry": 0.4, "isotope": "17O", "quadrupole_coupling_size_MHz": 3.44, "highest_NQR_line_MHz": 1.0}, "O8": {"Vzz_1e21_V_per_m2": 5.8, "asymmetry": 0.33, "isotope": "17O", "quadrupole_coupling_size_MHz": 3.59, "highest_NQR_line_MHz": 1.05}, "O9": {"Vzz_1e21_V_per_m2": 4.69, "asymmetry": 0.14, "isotope": "17O", "quadrupole_coupling_size_MHz": 2.9, "highest_NQR_line_MHz": 0.867}, "O10": {"Vzz_1e21_V_per_m2": 4.63, "asymmetry": 0.26, "isotope": "17O", "quadrupole_coupling_size_MHz": 2.87, "highest_NQR_line_MHz": 0.849}, "O11": {"Vzz_1e21_V_per_m2": 4.68, "asymmetry": 0.16, "isotope": "17O", "quadrupole_coupling_size_MHz": 2.9, "highest_NQR_line_MHz": 0.865}, "O12": {"Vzz_1e21_V_per_m2": -3.2, "asymmetry": 0.54, "isotope": "17O", "quadrupole_coupling_size_MHz": 1.98, "highest_NQR_line_MHz": 0.565}}}, "structure": {"cell": {"a": 6.505, "b": 6.546, "c": 10.558, "alpha": 78.29, "beta": 77.72, "gamma": 84.21}, "sites": [["Ca", "2i", 0.1887, 0.3094, 0.3766], ["Ca", "2i", 0.1953, 0.2963, 0.8707], ["Mg", "2i", 0.4049, 0.0947, 0.1257], ["Al", "2i", 0.314, 0.6105, 0.6079], ["Al", "2i", 0.4115, 0.0844, 0.6212], ["Si", "2i", 0.1147, 0.8113, 0.3624], ["Si", "2i", 0.1221, 0.7996, 0.8608], ["Si", "2i", 0.3076, 0.6238, 0.1139], ["O", "2i", 0.1096, 0.1059, 0.0896], ["O", "2i", 0.1233, 0.096, 0.5943], ["O", "2i", 0.1234, 0.6821, 0.2411], ["O", "2i", 0.1269, 0.6518, 0.7529], ["O", "2i", 0.1574, 0.6303, 0.4877], ["O", "2i", 0.1737, 0.6324, 0.9956], ["O", "2i", 0.2997, 0.9739, 0.3239], ["O", "2i", 0.3054, 0.9663, 0.806], ["O", "2i", 0.3885, 0.3903, 0.1647], ["O", "2i", 0.395, 0.3516, 0.6534], ["O", "2i", 0.4769, 0.7989, 0.0698], ["O", "2i", 0.4806, 0.8192, 0.5636]], "relaxed_in": "r²SCAN", "starting_structure": "a calculated one from the Materials Project"}, "ground_state": {"method": "r²SCAN", "program": "dft", "energy_above_hull_meV_per_atom": 6, "magnetic_order": "none"}, "notes_on_the_results": {"notes": ["By Löwdin's projections, Al1's p orbital along the axis of Vzz holds 0.42 electrons, and the two across it 0.40 each on average; Al2's p orbital along the axis of Vzz holds 0.43 electrons, and the two across it 0.42 each on average. These counts move charge from anions to cations, so they compare only between sites with like neighbours, and to about 0.03 electron. In our tests an imbalance of under 0.2 electron followed the gradient poorly.", "Where the asymmetry is near 1, Vzz's sign and axis say little.", "The remaining notes are on the crystal's structure and ground state.", "Learned potentials relaxed some other structures of this formula and put them higher, and DFT didn't calculate them, so one may still be lower."]}, "run_times": {"this_property": ["r²SCAN single point with electric field gradients (40 atoms, 90 k-points): 21 s on 16 vCPUs (AMD EPYC).", "r²SCAN single point (40 atoms, 90 k-points): 26 s on 16 vCPUs (AMD EPYC).", "Together these used 13 vCPU-minutes."]}}